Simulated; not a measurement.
{"formula": "U3O8", "space_group": "Cmmm", "property": "Bader charges", "method": {"name": "r²SCAN+U (U = 1 eV on uranium), with Bader's analysis of the density", "program": "our DFT code", "known_error": "In our tests on over 100 crystals, our DFT code's and VASP's mean charges of an element differed by 0.01 e in the median, and by about 0.3 e at most, in perchlorates, where our DFT code's match a calculation with all the electrons."}, "notes": ["Sites are numbered by element in the order of the structure's list, and are given only where an element's atoms differ by 0.05 e or more.", "A Bader charge is not an oxidation state: in a salt it's usually smaller, and in an alloy it also counts how the atoms share the space.", "Our own script averages the atoms' charges, and gives any maximum of the density on a bond between two like atoms of a non-metal or metalloid to those atoms.", "The values leave out spin–orbit coupling.", "The remaining notes are on the crystal's structure and ground state.", "A real form can lie above another if it is made at high pressure or temperature. DFT can also misrank two forms, as r²SCAN puts rutile above anatase, and hcp Co above bcc.", "The ground state's moments on uranium are the spins alone, without the orbital moments that spin–orbit coupling brings. The real moments on uranium, and their order, may be quite different, or they may vanish.", "In our tests on UO₂, CeO₂ and CeF₃, the gap in r²SCAN+U was about 1 to 3 eV too narrow (against the measured gaps in Chen and Kaltsoyannis, J. Phys. Chem. C 126, 11426, 2022; Lukens et al., Chemical Science, 2023; and Itoh et al., Journal of Luminescence, 2009).", "With spin–orbit coupling a gap in r²SCAN+U is usually too narrow, so it needn't be nearer the real one than the gap without.", "r²SCAN+U can choose the wrong magnetic order, or give one to a crystal that really has none."], "structure": {"cell": {"a": 7.111, "b": 11.467, "c": 4.144}, "sites": [["U", "2a", 0, 0, 0], ["U", "4i", 0, 0.319, 0], ["O", "2b", 0.5, 0, 0], ["O", "2d", 0, 0, 0.5], ["O", "4j", 0, 0.3144, 0.5], ["O", "8p", 0.1814, 0.143, 0]], "relaxed_in": "r²SCAN+U (U = 1 eV on uranium)", "starting_structure": "a calculated one from the Materials Project"}, "values": {"mean_charges_e": {"U": 2.99, "O": -1.12}, "charges_of_unlike_sites_e": {"U1": 3.08, "U2": 2.94, "O1": -1.13, "O2": -1.06, "O3": -1.1, "O4": -1.14}, "mean_basin_volumes_Å3": {"U": 14.9, "O": 15.5}}, "ground_state": {"method": "r²SCAN+U", "program": "our DFT code", "energy_above_hull_meV_per_atom": 6, "magnetic_order": "antiferromagnetic"}, "notes_on_the_results": {"notes": ["The remaining notes are on the crystal's structure and ground state.", "The crystal's relaxation began in space group Cmcm with 22 atoms in the primitive cell, and ended within 0.03 Å of the higher symmetry of space group Cmmm.", "The crystal lies 6 meV per atom above another structure of this formula, a measured one (COD 2107047) in space group Cmcm."]}, "run_times": {"this_property": ["Our DFT code, r²SCAN+U single point with Bader charges (22 atoms, 128 k-points, spin-polarised): 31 s on 16 vCPUs (AMD EPYC)."]}}